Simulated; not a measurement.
{"formula": "CuPd2S4", "space_group": "Fd-3m", "property": "plasma frequency and Fermi velocity", "method": {"name": "r²SCAN", "program": "The DFT code and BoltzTraP2 26.3.1", "known_error": "In our tests on 28 metals, its plasma frequencies missed the measured ones by 13% in the median and were mostly too high, most of all in the magnets Fe and FeSn, at 1.7 and 2.6 times the measured."}, "notes": ["BoltzTraP2 interpolated the bands from 84 irreducible k-points. The sums over the Fermi surface are at 300 K, without spin–orbit coupling. The plasma frequency is Drude's, unscreened. All electrons are taken to have one mean free path λ, which isn't calculated. Correlations that make electrons heavier are left out."], "caution": "The crystal's structure or ground state is in some doubt; see the notes after the results.", "structure": {"origin_choice": 2, "cell": {"a": 9.942}, "sites": [["Cu", "8a", 0.125, 0.125, 0.125], ["Pd", "16d", 0.5, 0.5, 0.5], ["S", "32e", 0.2571, 0.2571, 0.2571]], "relaxed_in": "r²SCAN", "starting_structure": "a calculated one from the Open Quantum Materials Database"}, "values": {"plasma_frequency_eV": 3.07, "rms_fermi_velocity_1e5_m_per_s": 3.19, "resistivity_times_mean_free_path_1e-16_ohm_m2": 17.8}, "ground_state": {"method": "r²SCAN", "program": "dft", "energy_above_hull_meV_per_atom": 44, "magnetic_order": "none"}, "notes_on_the_results": {"notes": ["On their own k-mesh, these sums have 0.62 states per eV and atom at the Fermi level.", "The remaining notes are on the crystal's structure and ground state.", "Another structure of this formula, one built by analogy with a form of CuPt₂S₄, in space group Cmmm, lies 10 meV per atom below the crystal."]}, "run_times": {"this_property": ["r²SCAN single point with band energies, 2 runs (14 atoms, 6×6×6 k-mesh): 22 s (bands at 20 k-points) and 30 s (bands at 45 k-points) on 4 vCPUs (Intel Xeon).", "r²SCAN single point with band energies, 3 runs (14 atoms, 6×6×6 k-mesh): from 8 s (bands at 84 k-points) to 18 s (bands at 320 k-points) on 16 vCPUs (Intel Xeon), summing to 37 s.", "BoltzTraP2, band interpolation and Boltzmann transport, 3 runs (14 atoms): from 2 s (5 bands, 20 irreducible k-points) to 4 s (6 bands, 84 irreducible k-points) on 4 vCPUs (AMD EPYC), summing to 9 s.", "Together these used 14 vCPU-minutes."]}}